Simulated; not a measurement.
{"formula": "Co4PdAl5", "space_group": "P4/mmm", "property": "magnetic moments under pressure", "method": {"name": "r²SCAN, from cells of slightly less and more volume with the shape and atoms relaxed, at 0 K", "program": "dft", "known_error": "In our tests of r²SCAN on three strongly magnetic metals, the net moment's fall with pressure was within 12% of the measured one in two of them, but three times too small in YFe₂, and in 29 crystals whose d ln m/d ln V was 1 or more, another meta-GGA found no magnetic order in half, and typically differed by a factor of two in the rest."}, "notes": ["The remaining notes are on the crystal's structure and ground state.", "r²SCAN puts the magnetic metals Cr, Fe and Co too low in energy beside many of their compounds, so one that has been made can seem unstable, most of all where that element is among its competing phases.", "r²SCAN can give a metal moments that are too large, or that the real one lacks, and can choose the wrong order."], "caution": "The crystal's structure or ground state is in some doubt; see the notes after the results.", "structure": {"cell": {"a": 2.867, "c": 14.591}, "sites": [["Co", "2g", 0, 0, 0.2083], ["Co", "2g", 0, 0, 0.4033], ["Pd", "1a", 0, 0, 0], ["Al", "1d", 0.5, 0.5, 0.5], ["Al", "2h", 0.5, 0.5, 0.1151], ["Al", "2h", 0.5, 0.5, 0.3073]], "relaxed_in": "r²SCAN", "starting_structure": "a calculated one from the Alexandria database"}, "values": {"log_moment_slope_with_log_volume": 2.86, "hydrostatic_bulk_modulus_GPa": 175}, "ground_state": {"method": "r²SCAN", "program": "dft", "energy_above_hull_meV_per_atom": 19, "magnetic_order": "antiferromagnetic"}, "notes_on_the_results": {"notes": ["With 2% less and more volume (steps of 0.02 in ln V), and the shape and atoms relaxed, in the same magnetic order, the pressure changes by +3.66 and −3.33 GPa, which is a bulk modulus of 175 GPa. Each 1% of volume changes a by 0.33% and c by 0.34%.", "The integral of the spin density's size, which is 0.36 μB per atom, changes by −5.64% when squeezed and by +5.80% when stretched, so d ln m/d ln V is 2.86.", "The remaining notes are on the crystal's structure and ground state.", "In its magnetic order, a distortion strains the crystal by up to 1.2%, which is averaged out in the structure that is given."]}, "run_times": {"this_property": ["r²SCAN relaxation in a fixed cell, 6 runs (20 atoms, 420 k-points, spin-polarised): from 31 s to 49 s (both of those: 3 steps) on 16 vCPUs (AMD EPYC), summing to 3.8 min."]}}